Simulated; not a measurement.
{"material": "amorphous Sb₄₉Ge₁₄Se₂₀Te₁₇", "family": "selector and phase-change alloys", "design": {"base": "Sb", "second": "Ge", "second_percent": 14, "third": "Se", "third_percent": 20, "fourth": "Te", "fourth_percent": 17}, "nominal_atomic_percent": {"Ge": 14.0, "Sb": 49.0, "Se": 20.0, "Te": 17.0}, "method": "One cell of this glass, which learned potentials quenched from the melt and DFT then relaxed. One cell's values scatter about the glass's. The melts were cooled under a load, which was chosen to bring six trial glasses near their measured densities. So fast a quench leaves more disorder than a real glass has, and the composition may really crystallise or unmix. VASP then calculated the cells in r²SCAN+rVV10 at one k-point, without spin. A cell counts as relaxed if no force is over 0.15 eV/Å. A learned potential proposes how the ions follow a strain or a field, and directions in which it slides are pinned. That can leave one cell's modulus a fifth too high. The moduli are Voigt's averages, an upper bound. Neighbours are counted within 0.4 Å of the sum of their covalent radii but not across four-membered rings, and their means are over the atoms. The mean bond length averages each kind of bond's median. The formation energy is from the elements' crystals and molecules, whose runs had their own cutoff and k-meshes, with no correction. The electrons' responses are plain r²SCAN's. The spectrum is of independent electrons on a finer mesh, with the empty bands raised by HSE06's shift. Tauc's line is fitted where α is 100,000 to 400,000 per cm. The index is at 1550 nm, from that spectrum alone. The index leaves out the defects' absorption, below the Tauc gap or under 0.25 eV in r²SCAN. A nearly gapless cell's index can be a fifth from the others'.", "check_against_measurements": {"summary": "Against measurements on chalcogenide films and glasses, this method's mean error, and its root-mean-square error in a change, were: density 3% low and 4% (32 cases, and 1 with no value); Young's modulus 14% low and 20% (32 cases); index 7% high and 11% (18 cases); dielectric constant κ 4% high and 24% (8 cases, and 2 with no value); Tauc gap 22% low and 29% (27 cases). Over amorphous materials of all sorts, they were 1% high and 2% for 50 bond lengths, and 1% high and 13% for 53 coordination numbers. Between like materials the Tauc gap did no better than predicting no change. There were too few cases to judge dielectric constant κ. No formation energy or thermal conductivity was compared.", "properties": {"density": {"bar": "met", "least_change_taken_as_resolved": "10%"}, "Young's modulus": {"bar": "missed, with an error in a change of 20%, against a bar of 13% and 44% for predicting no change", "least_change_taken_as_resolved": "22%"}, "refractive index": {"bar": "missed, with an error in a change of 11%, against a bar of 3.5% and 22% for predicting no change", "least_change_taken_as_resolved": "13%"}, "mean bond length": {"bar": "missed, with an error in a change of 2.7% among films, against a bar of 2% and 22% for predicting no change", "least_change_taken_as_resolved": "4%"}, "mean coordination number": {"bar": "missed, with an error in a change of 13% (15% among films), against a bar of 10% and 69% for predicting no change", "least_change_taken_as_resolved": "17%"}}, "failed": {"Tauc gap, between like materials": "an error in a change of 29%, against a bar of 9% and 24% for predicting no change"}}, "doubts": ["Its gap in r²SCAN is under 0.25 eV on the spectrum's finer mesh, and defect levels often inflate such a cell's ε∞, which here is 40.4."], "atoms_in_the_cell": {"Ge": 14, "Sb": 48, "Se": 20, "Te": 17}, "density_g_per_cm3": 5.732, "youngs_modulus_gpa": 25.906, "mean_coordination": 2.929, "mean_bond_length_angstrom": 2.777, "formation_energy_ev_per_atom": 0.002, "refractive_index": 5.427, "tauc_gap_ev": 0.243, "bulk_modulus_gpa": 22.251, "shear_modulus_gpa": 9.919, "electronic_dielectric_constant": 40.386, "hse06_gap_between_levels_at_gamma_ev": 0.532, "failures": [], "structure_from_the_learned_potential": {"cubic_cell_side_angstrom": 14.482, "positions_angstrom": {"Ge": [[9.104, 3.743, 8.596], [6.56, 0.668, 9.04], [4.417, 6.492, 3.677], [12.737, 0.11, 8.072], [5.631, 11.466, 8.961], [11.708, 13.042, 11.223], [1.324, 7.117, 8.579], [5.895, 3.235, 6.132], [12.19, 8.19, 8.442], [13.914, 3.07, 1.613], [0.979, 4.406, 3.059], [9.851, 6.311, 6.848], [4.063, 4.26, 4.798], [0.272, 0.909, 0.57]], "Sb": [[1.086, 11.118, 1.307], [11.197, 10.68, 2.224], [6.782, 13.283, 5.369], [2.53, 8.616, 10.616], [11.191, 5.791, 11.276], [2.382, 13.785, 11.064], [6.537, 3.851, 13.376], [6.642, 14.241, 13.899], [2.918, 9.088, 0.298], [11.931, 5.64, 3.792], [2.748, 13.918, 3.782], [5.324, 10.037, 4.928], [9.076, 13.333, 11.504], [13.343, 2.423, 11.894], [12.395, 11.972, 13.589], [2.467, 13.702, 0.906], [1.222, 8.013, 4.717], [2.264, 6.546, 1.978], [4.421, 10.724, 12.693], [7.73, 10.445, 0.433], [9.25, 10.689, 10.279], [0.527, 3.738, 9.861], [6.07, 2.458, 2.441], [5.646, 4.979, 8.177], [1.918, 11.781, 9.008], [7.478, 9.217, 6.87], [2.808, 4.72, 7.174], [10.17, 4.324, 0.763], [6.047, 8.491, 2.548], [3.808, 7.772, 5.956], [11.785, 11.605, 9.034], [5.239, 12.03, 0.702], [2.043, 5.39, 12.509], [2.339, 11.055, 3.898], [12.843, 4.59, 14.138], [5.202, 13.097, 11.063], [7.409, 6.526, 5.763], [0.924, 8.054, 12.962], [14.129, 11.52, 4.957], [9.08, 0.667, 5.316], [2.183, 1.803, 6.984], [8.966, 2.209, 13.649], [13.611, 9.864, 10.382], [10.355, 8.257, 0.459], [12.95, 6.959, 1.294], [14.447, 5.422, 5.301], [11.394, 13.552, 2.946], [9.572, 10.311, 4.602]], "Se": [[1.141, 1.949, 13.056], [9.347, 12.552, 14.012], [3.319, 4.911, 0.221], [5.716, 9.072, 8.909], [8.093, 0.989, 1.443], [12.56, 0.136, 14.45], [7.787, 12.139, 8.208], [11.432, 7.957, 6.113], [2.698, 2.775, 3.513], [13.477, 0.086, 10.522], [3.968, 12.098, 7.34], [13.56, 6.189, 9.176], [13.954, 13.545, 3.288], [13.274, 9.56, 3.221], [10.903, 4.231, 6.845], [7.985, 11.94, 3.331], [10.499, 3.339, 10.669], [5.353, 14.082, 3.296], [7.777, 3.073, 4.661], [5.301, 1.02, 6.88]], "Te": [[6.343, 3.096, 10.178], [0.591, 13.485, 7.169], [0.288, 9.209, 7.199], [0.506, 11.456, 12.415], [4.627, 1.764, 14.19], [4.278, 6.471, 11.15], [9.521, 7.185, 9.36], [8.657, 7.597, 3.285], [6.876, 4.98, 1.466], [6.869, 9.338, 12.464], [11.876, 2.8, 3.216], [11.313, 9.306, 12.284], [9.177, 1.029, 8.147], [2.829, 1.834, 9.749], [9.074, 6.134, 13.23], [13.89, 2.613, 7.437], [10.966, 12.757, 5.693]]}}, "structure_relaxed_by_dft": {"cubic_cell_side_angstrom": 14.539, "positions_angstrom": {"Ge": [[9.062, 3.66, 8.74], [6.649, 0.436, 9.053], [4.307, 6.527, 3.537], [12.911, 0.107, 8.047], [5.731, 11.446, 8.987], [11.803, 13.206, 11.229], [1.239, 7.085, 8.609], [5.966, 3.074, 6.099], [12.145, 8.225, 8.509], [14.007, 3.113, 1.592], [0.937, 4.43, 3.161], [9.752, 6.256, 6.96], [4.211, 4.267, 4.732], [0.24, 0.852, 0.648]], "Sb": [[1.175, 11.04, 1.148], [11.173, 10.691, 2.339], [6.802, 13.322, 5.354], [2.574, 8.604, 10.534], [11.166, 5.842, 11.438], [2.578, 13.931, 11.062], [6.588, 3.846, 13.376], [6.683, 14.336, 14.078], [2.963, 9.011, 0.074], [12.124, 5.888, 3.66], [2.743, 13.9, 3.598], [5.358, 10.022, 4.983], [9.134, 13.508, 11.556], [13.404, 2.398, 11.996], [12.464, 12.204, 13.667], [2.654, 13.541, 0.689], [1.15, 8.015, 4.767], [1.924, 6.584, 1.885], [4.506, 10.908, 12.891], [7.859, 10.311, 0.476], [9.282, 10.85, 10.284], [0.489, 3.854, 9.943], [6.125, 2.626, 2.533], [5.972, 4.754, 8.191], [2.024, 11.887, 9.035], [7.401, 9.086, 6.917], [3.126, 4.817, 7.179], [10.267, 4.441, 0.748], [6.12, 8.523, 2.61], [3.768, 7.766, 5.923], [11.81, 11.711, 9.046], [5.266, 12.172, 0.857], [1.895, 5.433, 12.467], [2.331, 11.038, 3.8], [12.958, 4.667, 14.137], [5.421, 13.177, 11.032], [7.288, 6.417, 5.896], [0.867, 8.128, 12.856], [14.191, 11.547, 4.924], [9.164, 0.664, 5.366], [2.3, 1.967, 6.998], [9.077, 2.267, 13.752], [13.48, 9.876, 10.542], [10.098, 8.416, 0.605], [13.343, 7.028, 1.185], [14.411, 5.479, 5.396], [11.419, 13.592, 2.935], [9.586, 10.418, 4.722]], "Se": [[1.122, 1.884, 13.124], [9.331, 12.657, 14.027], [2.817, 4.757, 0.244], [5.776, 9.047, 9.047], [8.158, 1.102, 1.48], [12.472, 0.349, 14.436], [7.887, 12.103, 8.141], [11.343, 7.901, 6.206], [2.644, 2.789, 3.599], [13.628, 0.136, 10.479], [4.052, 12.038, 7.358], [13.528, 6.291, 9.461], [13.986, 13.504, 3.144], [13.306, 9.546, 3.174], [10.863, 4.194, 7.003], [8.049, 12.023, 3.326], [10.456, 3.385, 10.846], [5.35, 14.264, 3.36], [7.94, 3.063, 4.666], [5.363, 0.892, 6.936]], "Te": [[6.431, 2.658, 10.428], [0.722, 13.525, 7.12], [0.166, 9.214, 7.209], [0.464, 11.637, 12.381], [4.691, 1.84, 14.348], [4.238, 6.419, 11.235], [9.523, 7.215, 9.461], [8.766, 7.632, 3.214], [6.808, 5.11, 1.389], [6.866, 9.349, 12.608], [11.941, 3.019, 3.229], [11.327, 9.484, 12.376], [9.283, 0.963, 8.21], [2.834, 1.996, 9.809], [8.996, 6.225, 13.312], [14.023, 2.671, 7.475], [11.104, 12.825, 5.687]]}}, "run_times": ["melt and quench on a learned NEP in LAMMPS, and an anneal on PET-MAD-S 1.6, 6 runs (99 to 101 atoms): 1,098 to 1,728 s each on 4 vCPUs (AMD EPYC).", "r²SCAN+rVV10 relaxation in VASP, 6 runs (99 to 101 atoms): 597 to 1,276 s each on 16 vCPUs (AMD EPYC, Intel Xeon).", "r²SCAN response to a field in VASP, with no result, 3 runs: 59 to 110 s each on 16 vCPUs (AMD EPYC, Intel Xeon).", "r²SCAN+rVV10 elastic constants in VASP, 6 runs (99 to 101 atoms): 804 to 1,237 s each on 16 vCPUs (AMD EPYC, Intel Xeon).", "HSE06 levels in VASP, 4 runs (99 to 101 atoms): 155 to 210 s each on 16 vCPUs (AMD EPYC, Intel Xeon).", "r²SCAN optical spectrum in VASP, 4 runs (99 to 101 atoms): 428 to 731 s each on 16 vCPUs (AMD EPYC, Intel Xeon).", "r²SCAN response to a field in VASP (99 atoms): 5,040 s on 16 vCPUs (AMD EPYC).", "r²SCAN+rVV10 force constants in VASP (99 atoms): 601 s on 16 vCPUs (AMD EPYC)."]}